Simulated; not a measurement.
{"formula": "Ba2SrO3", "space_group": "Immm", "property": "point defect", "of": {"defect": "Cr on Sr's site"}, "method": {"name": "r²SCAN supercell at one k-point, searched from several starting structures in PBEsol, relaxed in VASP, given its energies by single points in our DFT code, corrected for its size, and set against HSE06's band edges", "program": "VASP 6.6.1 for the supercells' structures, with our DFT code for their energies, our DFT code for the band edges and the permittivity, and pydefect 0.10.1 for the correction", "known_error": "Twenty-nine levels of Ti to Cu, nearly all in tetrahedral semiconductors, were 0.2 eV from measured ones on average, but both in gaps of over 3.5 eV were 0.8 too high; formation energies were 0.5 eV off for Schottky and Frenkel pairs, nearly all in halides, and a like calculation of neutral oxygen vacancies was 0.8 eV off. All those tests but the oxygen vacancies' had VASP's energies for the supercells, and not our DFT code's. The cells weren't relaxed again in our DFT code, which would usually change the energies only slightly. A capture's relaxation and emission peak are more sensitive to that."}, "notes": ["Charges from +4 to −2 were calculated, in a supercell of 54 atoms whose images lie 11.4 Å apart. There, at one mean-value k-point, away from Γ, VASP relaxed 44 defect structures with PBEsol, and then, with r²SCAN, the best at each charge that the defect held. A relaxation stops, often at its first step in the second functional, once it is predicted to gain under 4 meV more in the first or 8 meV in the second, and that gain is counted. One that runs out of steps may have up to 50 meV left. The size correction (after Kumagai and Oba) uses a static permittivity of 35 to 44 by axis.", "The remaining notes are on the crystal's structure and ground state.", "The gap in r²SCAN is typically 20 to 30% too narrow, by our tests."], "caution": "Some of these results are doubtful; see the notes after them.", "structure": {"cell": {"a": 3.813, "b": 5.417, "c": 11.556}, "sites": [["Ba", "4i", 0, 0, 0.3346], ["Sr", "2a", 0, 0, 0], ["O", "2d", 0.5, 0, 0.5], ["O", "4j", 0.5, 0, 0.154]], "relaxed_in": "r²SCAN", "starting_structure": "a calculated one from the Alexandria database"}, "values": {"host_band_gap_eV": 3.54, "stable_charges": [4, 3, 2, 1, 0, -1], "transition_levels": [{"charges": "+4/+3", "above_valence_band_eV": 0.17, "below_conduction_band_eV": 3.37}, {"charges": "+3/+2", "above_valence_band_eV": 1.37, "below_conduction_band_eV": 2.18}, {"charges": "+2/+1", "above_valence_band_eV": 2.36, "below_conduction_band_eV": 1.18}, {"charges": "+1/0", "above_valence_band_eV": 2.87, "below_conduction_band_eV": 0.68}, {"charges": "0/-1", "above_valence_band_eV": 3.26, "below_conduction_band_eV": 0.28}], "formation_energy_with_fermi_level_at_valence_band_top_eV": {"+4": -4.75, "+3": -4.58, "+2": -3.21, "+1": -0.85, "0": 2.02, "-1": 5.28}, "formation_energy_with_fermi_level_in_mid_gap_eV": 0.33, "growth_for_these_energies": {"favours_the_defect": "most", "chemical_potentials_from_elements_at_0_K_eV": {"Cr": 0.0, "Sr": -1.59}, "in_equilibrium_with": ["the phases into which the crystal would decompose, in its place", "elemental Cr", "solid BaO from the Materials Project", "solid SrO from the Materials Project", "solid Ba₃Cr₂O₆ (structure by analogy)"]}, "unpaired_electrons": {"+4": 0, "+3": 1, "+2": 2, "+1": 3, "0": 4, "-1": 5}, "capture_of_a_carrier": {"charge_before": 3, "captures": "electron", "zero_phonon_line_eV": 2.18, "relaxation_energy_eV": 1.12, "mean_phonon_energy_meV": 84, "huang_rhys_factor": 13.4, "classical_barrier_to_nonradiative_capture_eV": 0.25, "emission_peak_if_radiative_eV": 1.05, "emission_width_at_300_K_eV": 0.75}}, "ground_state": {"method": "r²SCAN", "program": "our DFT code", "energy_above_hull_meV_per_atom": 21, "magnetic_order": "none"}, "notes_on_the_results": {"notes": ["Aligned by the mean electrostatic potential, HSE06's valence-band top lies 0.74 eV below r²SCAN's, and its conduction-band bottom 0.31 eV above r²SCAN's, whose gap is 2.50 eV with the supercell's settings. Unless it is said below, a deep level stays put while those edges move, so its depth changes by that edge's shift.", "The formation energies and levels are from single points in our DFT code with r²SCAN, at the same k-point, on the structures that VASP relaxed: the perfect cell's and the defect's at charges of +4, +3, +2, +1, 0, −1 and −2. The elements' energies are our DFT code's too, as the chemical potentials are. The structures, the spins, the orbitals that decide which states count and the relaxation that follows a capture are VASP's. So are r²SCAN's own gap and band edges above.", "At a charge of +4, it has 5 O at 1.70 to 1.81 Å, where Sr had 6 O at 2.61 to 2.71 Å (of which 1 O is now 3.59 Å away), and lies 0.5 Å off the site, and 4 O atoms have moved 0.8 to 0.9 Å towards the defect's site. At a charge of +3, with one unpaired electron and 86% of the atoms' spin on one Cr, it has 4 O at 1.70 to 1.74 Å, where Sr had 6 O at 2.61 to 2.71 Å (of which 2 O are now 3.56 to 3.60 Å away), and lies 0.7 Å off the site, and 2 O atoms have moved 1.0 to 1.1 Å towards the defect's site. At a charge of +2, with two unpaired electrons and 96% of the atoms' spin on one Cr, it has 4 O at 1.81 Å, where Sr had 6 O at 2.61 to 2.71 Å (of which 2 O are now 3.57 to 3.62 Å away), and lies 0.7 Å off the site, and 2 O atoms have moved 0.9 to 1.0 Å towards the defect's site. At a charge of +1, with three unpaired electrons and 97% of the atoms' spin on one Cr, it has 3 O at 1.82 Å, where Sr had 6 O at 2.61 to 2.71 Å (of which 3 O are now 3.42 to 3.45 Å away), and lies 0.7 Å off the site. At a charge of 0, with four unpaired electrons and 96% of the atoms' spin on one Cr, it has 3 O at 1.96 Å, where Sr had 6 O at 2.61 to 2.71 Å (of which 3 O are now 3.57 to 3.68 Å away), and lies 0.9 Å off the site.", "These energies put the crystal 21 meV per atom above its competing phases of other formulas, which is within the functional's error, so it is taken as level with them, which narrows the chemical potentials' range or fixes them.", "At a charge of +3 the defect can capture an electron from the conduction-band bottom, which frees 2.18 eV. The atoms then move, by 1.7 amu^½ Å in mass-weighted distance, and give 1.12 eV to phonons, so the emission peaks at 1.05 eV. Of that relaxation, 0.54 eV is the correction for the cell's size, mostly for the ions' polarisation beyond it. The motion and its forces are only those within the cell. By the forces that set off that motion, the phonons' mean energy is 84 meV, and so the Huang–Rhys factor is 13. That makes the band 0.72 eV wide at half its height in the cold, and 0.75 eV at 300 K. The two states' parabolas cross 0.25 eV up, which is the classical barrier to capture without light. Any error in HSE06's gap passes into these energies. Stiff modes rule the phonons' mean energy, so the Huang–Rhys factor is a lower bound. This isn't the light of a transition within Cr's own d or f shells, which wasn't calculated. In our tests in GaN, this method's emission peaks were 0.15 to 0.9 eV too low.", "At a charge of +2 and 0 at least one starting structure didn't settle, or rearranged the whole cell, and is left out. Where Cr has a partly filled d or f shell, its levels are less sure, since r²SCAN misplaces such a shell. That near the valence-band top, and at so high a charge, (+4/+3) may not lie in the gap at all, given the error of the correction for the cell's size.", "With the Fermi level at the valence-band top, the formation energy is 11.55 eV at a charge of −2. By these runs that charge is never stable, and in a larger cell the defect may not keep it.", "O₂ is taken as no richer than at 1000 K and 1 bar, and all else is at 0 K. With the Fermi level less than 1.60 eV above the valence-band top its energy is below zero, so it would form until it had pushed the Fermi level back.", "The level (+4/+3) lies inside r²SCAN's own valence band, and would leave the gap if it moved with that edge to HSE06's. The level (0/−1) lies inside r²SCAN's own conduction band, and would leave the gap if it moved with that edge to HSE06's. Its structure at a charge of −1 isn't described here, and may differ by bonds that are broken or made. Only the nearest neighbours are listed, so longer bonds may be left out. HSE06 often makes so wide a gap too narrow, by a few tenths of an eV or, in the widest, by over 2 eV, so levels may lie further from one edge or both than is given, and one just inside the true gap may be missed. The edges' error also passes into the formation energies of charged states, and of those with a shallow or localised carrier.", "Another form of this crystal is 2 meV per atom lower, so this one may be unstable to a distortion that this supercell can't hold."]}, "run_times": {"this_property": ["Our DFT code, r²SCAN single point, 9 runs: from 7 s (6 atoms, 72 k-points) to 69 s (54 atoms, 1 k-point, spin-polarised) on 4 vCPUs, summing to 5.1 min.", "Our DFT code, HSE06 single point (6 atoms, 72 k-points): 13 s on 16 vCPUs (AMD EPYC).", "Our DFT code, r²SCAN single point with band energies (6 atoms, 144 k-points, bands at 4 k-points): 7 s on 4 vCPUs (AMD EPYC).", "Our DFT code, r²SCAN DFPT Γ-point phonons, permittivity and Born charges with their ground state (6 atoms, 128 k-points, further k-points of its own for the field's response): 13 s on 16 vCPUs (AMD EPYC).", "pydefect, finite-size charge corrections, 41 runs: 2 to 3 s each on 4 vCPUs, summing to 92 s.", "Its runs, timed or not, include those on the perfect crystal, and any on an element, but not those behind its hull of competing phases."]}}